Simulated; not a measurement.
{"formula": "Na2NiS2", "space_group": "Cmc2_1", "property": "orbital make-up of the electronic states", "method": {"name": "r²SCAN, with Löwdin's projections of the states", "program": "our DFT code", "known_error": "In our tests on 61 crystals, our DFT code and VASP agreed within 0.05 eV on a centre and 1 point on a share nine times in ten, but another choice of orbitals often changes a share by 10 to 60% of itself, and typically moves a centre by 0.1 eV, or by 0.3 for an early metal's d and 0.7 for a metal's p."}, "notes": ["Our DFT code projects the states on free atoms' orbitals, made orthogonal by Löwdin's method, and our own script averages over energy, so counts and shares are approximate.", "A shell's centre is the mean energy of the middle 80% of its filled states, over all its element's atoms, and its marks are the means around their 10% and 90% points. Its count includes its share of the bonds, so a formally empty shell has one too.", "Energies are from the valence-band top, and states are counted down to −12 eV, or −17 for S 3p. A shell may have gaps between its marks, so its centre is a mean and needn't be a level. Weight in a distant band can pull a mark far out, and the centre too.", "The shares of the highest filled and the lowest empty state are means over any states that are degenerate with them. Those within 0.3 eV can differ, since a flatter band nearby can outweigh that state.", "The rest of the states lies in shells that aren't named, such as most elements' outer s, or in no orbital, as between the atoms. Most metals' empty p shells aren't projected on, so their neighbours' counts and shares take in part of that weight."], "structure": {"cell": {"a": 3.35, "b": 10.328, "c": 10.736}, "sites": [["Na", "4a", 0, 0.0706, 0], ["Na", "4a", 0, 0.3275, 0.208], ["Ni", "4a", 0, 0.3682, 0.871], ["S", "4a", 0, 0.05, 0.2603], ["S", "4a", 0, 0.2124, 0.4828]], "relaxed_in": "r²SCAN", "starting_structure": "a calculated one from the Open Quantum Materials Database"}, "values": {"filled_shells": {"Ni 3d": {"electrons_per_atom": 8.7, "centre_eV": -1.44, "lower_mark_eV": -3.8, "upper_mark_eV": -0.4}, "S 3p": {"electrons_per_atom": 5.0, "centre_eV": -3.14, "lower_mark_eV": -5.0, "upper_mark_eV": -1.0}}, "shares_within_0.3_eV_of_the_valence_band_top_percent": {"Ni 3d": 67, "S 3p": 30, "the rest": 3}, "shares_within_0.3_eV_of_the_conduction_band_bottom_percent": {"Ni 3d": 47, "S 3p": 38, "the rest": 15}, "shares_of_the_highest_filled_state_percent": {"Ni 3d": 61, "S 3p": 37, "the rest": 1}, "shares_of_the_lowest_empty_state_percent": {"Ni 3d": 50, "S 3p": 32, "the rest": 19}}, "ground_state": {"method": "r²SCAN", "program": "our DFT code", "energy_above_hull_meV_per_atom": 0, "magnetic_order": "none"}, "notes_on_the_results": {"notes": ["The remaining notes are on the crystal's structure and ground state.", "At its size, the gap in r²SCAN is typically 20 to 40% too narrow, by our tests, and can be under half the real one."]}, "run_times": {"this_property": ["Our DFT code, r²SCAN single point with density of states (10 atoms, 243 k-points, 1,734-point k-mesh for the density of states): 67 s on 16 vCPUs (Intel Xeon)."]}}